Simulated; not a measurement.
{"formula": "Ba21Al40", "space_group": "P31m", "property": "vacancy", "of": {"defect": "Ba vacancy", "site": ["Ba", "3c", 0.328, 0, 0.3214], "charge": 0}, "method": {"name": "r²SCAN supercell, relaxed in a fixed cell", "program": "dft", "known_error": "In 25 pure metals the vacancy's energy was 0.3 eV from the measured one on average and up to 1.1 eV off; no alloy or metallic compound was checked, and of magnetic compounds only two oxides, whose O vacancies were 0.3 and 0.9 eV too high."}, "notes": ["It is in a supercell of 61 atoms that repeats every 10.6 Å.", "Its cell was run without spin, so no moment was looked for.", "In the compound the chemical potential of Ba is at most its element's, and wherever it is lower, the vacancy costs less by as much.", "An element's sites are numbered in the order in which the structure lists them."], "values": {"formation_energy_with_its_atom_put_in_its_element_eV": 1.71, "the_same_with_no_atom_moved_eV": 2.08, "element_as": "bcc Ba (space group Im-3m)", "change_of_net_moment_muB": null}, "structure": {"cell": {"a": 10.588, "c": 17.35}, "sites": [["Ba", "1a", 0, 0, 0], ["Ba", "1a", 0, 0, 0.2161], ["Ba", "2b", "1/3", "2/3", 0.0012], ["Ba", "2b", "1/3", "2/3", 0.2173], ["Ba", "3c", 0.3218, 0, 0.7153], ["Ba", "3c", 0.328, 0, 0.3214], ["Ba", "3c", 0.3326, 0, 0.93], ["Ba", "3c", 0.6647, 0, 0.4299], ["Ba", "3c", 0.6717, 0, 0.642], ["Al", "1a", 0, 0, 0.4263], ["Al", "1a", 0, 0, 0.6278], ["Al", "1a", 0, 0, 0.7907], ["Al", "2b", "1/3", "2/3", 0.4207], ["Al", "2b", "1/3", "2/3", 0.6701], ["Al", "3c", 0.1979, 0, 0.5289], ["Al", "3c", 0.4905, 0, 0.1102], ["Al", "3c", 0.6654, 0, 0.2238], ["Al", "3c", 0.6718, 0, 0.9956], ["Al", "3c", 0.754, 0, 0.8455], ["Al", "6d", 0.1548, 0.3333, 0.112], ["Al", "6d", 0.1652, 0.5017, 0.5382], ["Al", "6d", 0.1865, 0.6652, 0.8111]], "relaxed_in": "r²SCAN", "starting_structure": "a measured one from the Crystallography Open Database"}, "ground_state": {"method": "r²SCAN", "program": "dft", "energy_above_hull_meV_per_atom": 0, "magnetic_order": "none"}, "notes_on_the_results": {"notes": ["Of the sites that DFT relaxed, the cheapest is Ba6.", "Relaxing moves the nearest atoms: 12 Al by 0.01 to 0.14 Å outwards; 6 Ba by 0.20 Å inwards on average.", "A learned potential (PET-OMat) gave DFT its first guesses, and found no other low minimum by pushing the atoms around this vacancy. Also relaxed: Ba7, 0.01 eV higher (its largest move is Ba's 0.28 Å); Ba3, 0.07 eV higher (its largest move is Ba's 0.34 Å); Ba2, 0.07 eV higher (its largest move is Ba's 0.56 Å); Ba9, 0.18 eV higher; Ba4, 0.20 eV higher; Ba5, 0.20 eV higher; Ba1, 0.21 eV higher; Ba8, 0.23 eV higher. Part of that comparison is only on the relaxation's coarser k-points."]}, "run_times": {"this_property": ["The learned potential PET-OMat, relaxations of a supercell with a vacancy (60 atoms, 9 defect positions): 1.7 min on 16 vCPUs (AMD EPYC).", "r²SCAN relaxation in a fixed cell, 15 runs (12 k-points): from 22 s (60 atoms, 4 steps) to 39 s (60 atoms, 6 steps) on 16 vCPUs (AMD EPYC), summing to 7.4 min.", "r²SCAN single point, 16 runs: from 13 s (61 atoms, 12 k-points) to 3.2 min (60 atoms, 144 k-points) on 16 vCPUs, summing to 14 min.", "Together these used 6.2 vCPU-hours.", "Its runs, timed or not, include those on the perfect crystal, but not any shared ones behind its element's energy."]}}